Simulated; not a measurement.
{"formula": "Sr2PdPt3As4", "space_group": "P-4m2", "property": "Bader charges", "method": {"name": "r²SCAN, with Bader's analysis of the density", "program": "our DFT code", "known_error": "In our tests on over 100 crystals, our DFT code's and VASP's mean charges of an element differed by 0.01 e in the median, and by about 0.3 e at most, in perchlorates, where our DFT code's match a calculation with all the electrons."}, "notes": ["Sites are numbered by element in the order of the structure's list, and are given only where an element's atoms differ by 0.05 e or more.", "A Bader charge is not an oxidation state: in a salt it's usually smaller, and in an alloy it also counts how the atoms share the space.", "Our own script averages the atoms' charges, and gives any maximum of the density on a bond between two like atoms of a non-metal or metalloid to those atoms.", "Electrons between the atoms, as in an electride, count as an atom's unless the density has a maximum there.", "The values leave out spin–orbit coupling."], "values": {"mean_charges_e": {"Sr": 1.44, "Pd": -0.28, "Pt": -0.73, "As": -0.1}, "charges_of_unlike_sites_e": {"Pt1": -0.66, "Pt2": -0.77, "As1": -0.01, "As2": -0.01, "As3": -0.2}, "mean_basin_volumes_Å3": {"Sr": 17.8, "Pd": 19.5, "Pt": 22.9, "As": 19.0}}, "structure": {"cell": {"a": 4.488, "c": 9.931}, "sites": [["Sr", "2g", 0, 0.5, 0.2507], ["Pd", "1a", 0, 0, 0], ["Pt", "1b", 0.5, 0.5, 0], ["Pt", "2g", 0, 0.5, 0.6176], ["As", "1c", 0.5, 0.5, 0.5], ["As", "1d", 0, 0, 0.5], ["As", "2g", 0, 0.5, 0.8699]], "relaxed_in": "r²SCAN", "starting_structure": "a calculated one from the Alexandria database"}, "ground_state": {"method": "r²SCAN", "program": "our DFT code", "energy_above_hull_meV_per_atom": 54, "magnetic_order": "none"}, "run_times": {"this_property": ["Our DFT code, r²SCAN single point with Bader charges (10 atoms, 432 k-points): 60 s on 4 vCPUs (AMD EPYC)."]}}